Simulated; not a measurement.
{"formula": "GeTa(PO4)3", "space_group": "R3c", "property": "large polarons", "method": {"name": "r²SCAN, by Fröhlich's model and Feynman's solution of it, from the band masses, the Born charges and the vibrations at Γ", "program": "dft", "known_error": "In our tests on six simple semiconductors and halides, the electrons' coupling lay within 20% of the value that follows from measurements in five (listed by Devreese, arXiv:cond-mat/0004497) and was half of it in CuCl (whose measured phonon we took from memory), and holes, edges of d or f bands and compounds of Pb, Bi or Po weren't tested."}, "notes": ["Spin–orbit coupling is left out. Where an edge is made of the levels of Ta, other than s levels, it can change that carrier's mass severalfold, and the other values change with the mass.", "Masses are in electron masses, at the polar phonons' energy from each band edge, and α is the Fröhlich coupling. The model leaves out short-range forces, which can trap a carrier whatever its α.", "Here k is in the reciprocal vectors of the cell that is given.", "The remaining notes are on the crystal's structure and ground state.", "In a wide-gap oxide of Ti, V, Nb, Ta, Mo or W, the gap in r²SCAN is typically 0 to 15% below the measured edge of absorption, by our tests.", "With spin–orbit coupling a gap in r²SCAN is usually too narrow, so it needn't be nearer the real one than the gap without."], "caution": "Some of these results are doubtful; see the notes after them.", "structure": {"cell": {"a": 8.468, "c": 21.716}, "sites": [["Ge", "6a", 0, 0, -0.0006], ["Ta", "6a", 0, 0, 0.2163], ["P", "18b", 0.0222, 0.2925, 0.104], ["O", "18b", 0.0166, 0.2038, 0.7625], ["O", "18b", 0.0516, 0.2049, 0.0472], ["O", "18b", 0.1608, 0.4727, 0.8279], ["O", "18b", 0.1923, 0.4747, 0.1133]], "relaxed_in": "r²SCAN", "starting_structure": "a calculated one from the Materials Project"}, "values": {"electron_frohlich_coupling": null, "electron_polaron_binding_meV": null, "electron_polaron_mass_m_e": null, "hole_frohlich_coupling": null, "hole_polaron_binding_meV": null, "hole_polaron_mass_m_e": null, "mean_longitudinal_polar_phonon_meV": null}, "ground_state": {"method": "r²SCAN", "program": "dft", "energy_above_hull_meV_per_atom": 0, "magnetic_order": "none"}, "notes_on_the_results": {"notes": ["A vibration at Γ is imaginary, at 42i cm⁻¹, so the crystal would distort. That vibration's kinetic energy is 96% O.", "ε∞ is 2.94. What follows is for the undistorted crystal, and leaves out any vibration that stays imaginary with the long wave's own field. By the others, 1/ε∞ − 1/ε₀, as a mean over directions, is 0.246. The longitudinal polar modes that screen most lie between 18 and 155 meV. One mean stands for them only roughly. Of all this, only ε∞ counts as a value.", "Electrons, at Γ: the conductivity mass is 1.8, and α uses ⟨√m⟩² = 4.4. Summed over the polar modes, α is 10.92, and with a mean phonon of 48 meV the length √(ħ/2mω) is 4.2 Å. The polaron is bound by 750 meV, and its mass is 210. By direction and band, the masses run from about 3.1 to 19 or more, so one mass stands for them only roughly. The polaron's binding and mass are unsure, since so strongly coupled a carrier may well trap itself and hop, which a large polaron's model doesn't describe. None of these numbers for the electrons counts as a value, since the crystal would distort, and since their band is so far from a parabola that the fitted conductivity mass may be far too light, and since in r²SCAN another valley at a point near k = (0, 0.5, 1), or a flat stretch of the band, lies within 0.05 eV of their edge, and the model leaves that out.", "Holes, at Γ: the conductivity mass is 2.1, and α uses ⟨√m⟩² = 2.3. Summed over the polar modes, α is 7.58, and with a mean phonon of 50 meV the length √(ħ/2mω) is 5.8 Å. The polaron is bound by 450 meV, and its mass is 130. With the band's anisotropy, the coupling is taken to add to the polaron's mass as α = 8.97 would in a round band. By direction and band, the masses run from about 1.5 to 5.0 or more, so one mass stands for them only roughly. The polaron's binding and mass are unsure, since so strongly coupled a carrier may well trap itself and hop, which a large polaron's model doesn't describe. None of these numbers for the holes counts as a value, since the crystal would distort."]}, "run_times": {"this_property": ["r²SCAN DFPT Γ-point phonons, permittivity and Born charges with their ground state (34 atoms, 3×3×3 k-mesh, further k-points of its own for the field's response): 1.8 min on 16 vCPUs (Intel Xeon).", "r²SCAN single point with band energies, 3 runs (34 atoms, 3×3×3 k-mesh): from 9 s (bands at 16 k-points) to 18 s (bands at 56 k-points) on 16 vCPUs, summing to 39 s.", "Together these used 39 vCPU-minutes."]}}